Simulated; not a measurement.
{"formula": "Sr4Ca4Mn7FeO24", "space_group": "Cm", "property": "Bader charges", "method": {"name": "r²SCAN+U (U = 1.7 eV on Mn and 2.5 eV on Fe), with Bader's analysis of the density", "program": "our DFT code", "known_error": "In our tests on over 100 crystals, our DFT code's and VASP's mean charges of an element differed by 0.01 e in the median, and by about 0.3 e at most, in perchlorates, where our DFT code's match a calculation with all the electrons."}, "notes": ["A Bader charge is not an oxidation state: in a salt it's usually smaller, and in an alloy it also counts how the atoms share the space.", "Our own script averages the atoms' charges, and gives any maximum of the density on a bond between two like atoms of a non-metal or metalloid to those atoms.", "Electrons between the atoms, as in an electride, count as an atom's unless the density has a maximum there.", "The remaining notes are on the crystal's structure and ground state.", "r²SCAN+U can choose the wrong magnetic order, or give one to a crystal that really has none."], "caution": "The crystal's structure or ground state is in some doubt; see the notes after the results.", "values": {"mean_charges_e": {"Sr": 1.61, "Ca": 1.62, "Mn": 2.02, "Fe": 1.97, "O": -1.21}, "mean_basin_volumes_Å3": {"Sr": 14.3, "Ca": 11.3, "Mn": 6.5, "Fe": 6.5, "O": 11.4}}, "structure": {"cell": {"a": 10.739, "b": 10.648, "c": 7.515, "beta": 90}, "sites": [["Sr", "2a", 0, 0, 0], ["Sr", "2a", 0.5008, 0, 0.4999], ["Sr", "4b", 0.2494, 0.2494, -0.0001], ["Ca", "2a", -0.0023, 0, 0.499], ["Ca", "2a", 0.5058, 0, 0.0001], ["Ca", "4b", 0.2519, 0.2488, 0.4995], ["Mn", "2a", 0.2501, 0, 0.2521], ["Mn", "2a", 0.25, 0, 0.7476], ["Mn", "2a", 0.7501, 0, 0.252], ["Mn", "4b", 0.0007, 0.25, 0.252], ["Mn", "4b", 0.0006, 0.2498, 0.7478], ["Fe", "2a", 0.75, 0, 0.7477], ["O", "2a", 0.2189, 0, 0.4998], ["O", "2a", 0.2821, 0, -0.0001], ["O", "2a", 0.7704, 0, 0.001], ["O", "2a", 0.729, 0, 0.4986], ["O", "4b", 0.0311, 0.2464, 0.4994], ["O", "4b", -0.0213, 0.2538, 0.0002], ["O", "4b", 0.1211, 0.3773, 0.7733], ["O", "4b", 0.1247, 0.1247, 0.2255], ["O", "4b", 0.1218, 0.3776, 0.2257], ["O", "4b", 0.1248, 0.1247, 0.7739], ["O", "4b", 0.3714, 0.1284, 0.2825], ["O", "4b", 0.3712, 0.1283, 0.7175], ["O", "4b", 0.375, 0.3749, 0.2812], ["O", "4b", 0.3754, 0.3742, 0.7188]], "relaxed_in": "r²SCAN+U (U = 1.7 eV on Mn and 2.5 eV on Fe)", "starting_structure": "a calculated one from the Materials Project"}, "ground_state": {"method": "r²SCAN+U", "program": "our DFT code", "energy_above_hull_meV_per_atom": 43, "magnetic_order": "ferrimagnetic"}, "notes_on_the_results": {"notes": ["The remaining notes are on the crystal's structure and ground state.", "The crystal comes out as a metal with its U, which suits insulators: a U favours moments, and an order of charges or orbitals that would open a gap can be missed."]}, "run_times": {"this_property": ["Our DFT code, r²SCAN+U single point with Bader charges (40 atoms, 200 k-points, spin-polarised): 3.5 min on 16 vCPUs (AMD EPYC)."]}}